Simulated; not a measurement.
{"formula": "CaGe(BO3)2", "space_group": "C2/c", "property": "spin–orbit splittings at the band edges", "method": {"name": "r²SCAN with spin–orbit coupling", "program": "dft", "known_error": "In our tests on 11 semiconductors with no atom heavier than tellurium, r²SCAN's split-off energies were typically 5% under the measured ones (in Carrier and Wei, arXiv:cond-mat/0403409), while its gaps are usually too narrow, and its spin splittings have had only one test against measurement (Sakano et al., arXiv:1205.3005)."}, "notes": ["The bands, and so the gap, were made self-consistent with spin–orbit coupling, with no atom moved.", "The crystal has an inversion, which with time reversal keeps every level twofold, so no band's spins are split.", "Coordinates of k are in the reciprocal axes of the conventional cell.", "The remaining notes are on the crystal's structure and ground state.", "The gap in r²SCAN is typically 20 to 30% too narrow, by our tests."], "values": {"r²SCAN_gap_without_the_coupling_eV": 5.27, "r²SCAN_gap_with_the_coupling_eV": 5.27, "valence_top_at": "near k = (0.71, 0, −0.38)", "conduction_bottom_at": "Γ", "valence_spin_splitting_meV": 0, "valence_spin_splitting_coefficient_α_eV_Å": 0, "conduction_spin_splitting_meV": 0, "conduction_spin_splitting_coefficient_α_eV_Å": 0}, "structure": {"cell": {"a": 7.962, "b": 8.866, "c": 5.937, "beta": 104.16}, "sites": [["Ca", "4e", 0, 0.1079, 0.25], ["Ge", "4e", 0, 0.6887, 0.25], ["B", "8f", 0.2056, 0.407, 0.2016], ["O", "8f", 0.0924, 0.3073, 0.0689], ["O", "8f", 0.1325, 0.1416, 0.6767], ["O", "8f", 0.1787, 0.4426, 0.7253]], "relaxed_in": "r²SCAN", "starting_structure": "a calculated one from the Alexandria database"}, "ground_state": {"method": "r²SCAN", "program": "dft", "energy_above_hull_meV_per_atom": 54, "magnetic_order": "none"}, "notes_on_the_results": {"notes": ["Without the coupling, neither edge is a threefold level that lies clear of the other bands, so no split-off energy is given."]}, "run_times": {"this_property": ["r²SCAN+SOC single point with band energies (20 atoms, 50 k-points, with a search for the band edges over many further k-points): 13 s on 16 vCPUs (AMD EPYC)."]}}